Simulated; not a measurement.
{"title": "On HfF₄(100) with one added HfF₄ unit, one Hf atom takes 1 CH₃ in exchange for the surface's halide", "sort": "ligand exchange", "process": "A model of a step in thermal atomic layer etching. Materials and reagents are varied systematically, so this pair needn't be a known or workable etch.", "surface": "HfF₄(100) with one added HfF₄ unit. The reacting atom is the added Hf. As prepared it has 6 F as neighbours, of which 2 F are terminal. But the starting surface here is a rebuilt form that a search found, 0.09 eV below the prepared one in r²SCAN+rVV10, in which the Hf atom has 6 F as neighbours.", "notation": "Each energy is that of its equation's right side less the left, so it's negative where energy is released. What isn't in square brackets is a gas.", "series": [{"series": "On fluorides and fluorinated surfaces, a metal atom takes 1 CH₃ in exchange for the surface's halide", "what_changes": "the surface", "here": "HfF₄(100) with one added HfF₄ unit"}, {"series": "On surfaces of HfF₄, a metal atom takes 1 CH₃ in exchange for the surface's halide", "what_changes": "the face or the site", "here": "HfF₄(100) with one added HfF₄ unit"}, {"series": "On HfF₄(100) with one added HfF₄ unit, one Hf atom takes 1 of an anionic ligand in exchange for the surface's halide", "what_changes": "the ligand", "here": "CH₃"}, {"series": "On HfF₄(100) with one added HfF₄ unit, one Hf atom takes one CH₃ after another", "what_changes": "their number", "here": 1}], "method": {"slab": "The slab was cut from the crystal, at r²SCAN+rVV10's lattice, as a stoichiometric and nonpolar one whose ending the learned potential PET-MAD chose. Both its sides were relaxed in r²SCAN+rVV10 before its lowest atoms were held. One formula unit was then put on top, in the lowest place that the potential found, as a model of a rough surface. A search with that potential then led to a lower form of its top, which DFT confirmed and relaxed. For this record DFT relaxed all but the 54 held atoms of the slab's 165 (Hf₃₃F₁₃₂), in a periodic cell of 12.51 by 12.51 Å at 104° (1.52 nm²) that is 35 Å high.", "dft": "Plane-wave PAW DFT in our DFT code, with a cutoff of 570 eV (around which the plane waves fade out), the Γ point alone, Gaussian smearing of 0.02 eV and a dipole correction. Each gas is one molecule in a box, at the same cutoff. Structures were converged on r²SCAN+rVV10's own forces, to 0.03 eV/Å unless a doubt says otherwise, by our optimiser, in which a learned potential only chooses the next point. Each energy is then a single point with a search for lower electronic states, magnetic ones included. The values in HSE06-D3(BJ), rev-vdW-DF2, RPBE and ωB97M-V are such single points on r²SCAN+rVV10's structures, and not those methods' own minima or saddles. RPBE has no dispersion term, so can put a state that dispersion binds, as it does a large adsorbed molecule, far too high.", "search": "Each changed surface was searched with the potential PET-MAD-S 1.6, learned from r²SCAN without spin, with D3(BJ) added, in 144 to 480 relaxations from random starts, short hot dynamics, ligands placed anew and hops of anions. Only forms in which every ligand is whole and bonded to the reacting atom, and no other metal atom has moved by over 1.6 Å, were counted. Those counts include a deeper search, from new starts and with more moves of anions, for the surface without its Hf atom and 4 F. The vacancy was also searched without the limit on moves, which gained 0.1 eV at most. More starts were then made from these states' forms and their relatives' (with other ligands, or more or fewer, on this slab or a like one), and most were first relaxed and ranked with a second learned potential. Such a start led DFT to the given form of [the starting surface]. This record's counts and times leave out that ranking, and the starts that weren't kept. Molecules' shapes and spins were searched with the learned potential OrbMol-v2. DFT relaxed the lowest one or few of each, and its own lowest is given. A lower form may exist.", "crystal": "The bulk crystal is HfF₄ in the space group C2/c, relaxed in r²SCAN+rVV10, with a 3×3×4 mesh of k-points."}, "known_errors": ["This sort missed our check against the temperatures at which chlorosilanes and TiCl₄ begin to etch fluoride powders, which tests only an order. Over 17 cases, the energy of an atom's whole removal from one flat face in r²SCAN+rVV10 put 28 of 38 like pairs (74%) in the measured order, where the mark was 75% and chance gives 50%. Those cases rest on seven slabs, and no other ligand or sort of surface was tested.", "A search with twice the effort and another seed led DFT to a form of one of the changed surfaces over 0.1 eV lower in 11 of 46 repeated cases (by up to 1.33 eV). Those repeats were made without any deeper search. On halides, slabs with 1.5 to 2.1 times the atoms changed 12 cases' energies by 0.076 eV on average (2.1% of their mean size), and by at most 0.22. VASP, on the same structures and where it found the same total moments, changed 26 cases' energies by 0.035 eV on average (1.3% of their mean size), and by at most 0.18. A finer k-mesh changed 24 cases' energies by 0.007 eV on average (0.2% of their mean size), and by at most 0.08.", "With two or more ligands on the atom, one search alone can miss a far lower form. ", "Molecules and crystals passed our check of the changes between like cases, against measured or tabulated enthalpies, which include the vibrations that these energies lack. r²SCAN+rVV10's mean errors, with their shares of the enthalpies' mean size, were 0.17 eV (5%) for 19 sublimations of halides, 0.10 eV (9%) for 13 gaseous dimers and adducts, 0.31 eV (33%) for 9 gas reactions that each exchange two to four F for Cl (half of it from InF₃ alone) and 0.33 eV (35%) for 4 reactions that form gaseous acetylacetonates. In the first two groups its values mostly lie above the enthalpies. On r²SCAN+rVV10's structures the four shares were 4, 8, 50 and 52% in HSE06-D3(BJ); 11, 10, 39 and 46% in rev-vdW-DF2; 43, 42, 41 and 53% in RPBE; 4, 5, 35 and 24% in ωB97M-V.", "Energies are electronic ones, extrapolated to no smearing, with no zero-point, thermal or entropy terms and no spin–orbit coupling. They hold for this slab and coverage, and the slab's size wasn't varied for this case.", "These are differences between minima. No barrier was calculated, nor any decomposition of the ligands, and each gas is the one written molecule, though some would condense or form larger ones."], "values": [{"quantity": "energy to take up the last ligand from its acid", "definition": "[the starting surface] + CH₄ → [the surface with 1 CH₃ on its Hf atom and 1 F fewer] + HF", "eV": {"r²SCAN+rVV10": 2.47, "HSE06-D3(BJ)": 2.13, "rev-vdW-DF2": 2.2, "RPBE": 1.69, "ωB97M-V": 2.4}, "agreement": "The 4 methods with dispersion agree on the sign, and span 0.34 eV, or 14% of r²SCAN+rVV10's value. RPBE, without dispersion, has the same sign as r²SCAN+rVV10."}, {"quantity": "energy for the atom to leave with its ligands", "definition": "[the surface with 1 CH₃ on its Hf atom and 1 F fewer] → [the surface without its Hf atom and 4 F] + HfF₃(CH₃)", "eV": {"r²SCAN+rVV10": 2.02, "HSE06-D3(BJ)": 1.63, "rev-vdW-DF2": 1.27, "RPBE": -0.28, "ωB97M-V": 2.07}, "agreement": "The 4 methods with dispersion agree on the sign, and span 0.80 eV, or 40% of r²SCAN+rVV10's value. RPBE, without dispersion, has the opposite sign to r²SCAN+rVV10."}, {"quantity": "energy for the atom to leave as its plain halide", "definition": "[the starting surface] → [the surface without its Hf atom and 4 F] + HfF₄", "eV": {"r²SCAN+rVV10": 2.21, "HSE06-D3(BJ)": 1.61, "rev-vdW-DF2": 1.27, "RPBE": -0.78, "ωB97M-V": 2.27}, "agreement": "The 4 methods with dispersion agree on the sign, and span 1.00 eV, or 45% of r²SCAN+rVV10's value. RPBE, without dispersion, has the opposite sign to r²SCAN+rVV10."}, {"quantity": "energy of the whole removal from this site", "definition": "[the starting surface] + CH₄ → [the surface without its Hf atom and 4 F] + HfF₃(CH₃) + HF", "eV": {"r²SCAN+rVV10": 4.49, "HSE06-D3(BJ)": 3.76, "rev-vdW-DF2": 3.47, "RPBE": 1.42, "ωB97M-V": 4.47}, "agreement": "The 4 methods with dispersion agree on the sign, and span 1.02 eV, or 23% of r²SCAN+rVV10's value. RPBE, without dispersion, has the same sign as r²SCAN+rVV10."}, {"quantity": "energy of the whole removal from the bulk crystal", "definition": "[one Hf atom's share of the bulk crystal] + CH₄ → HfF₃(CH₃) + HF", "eV": {"r²SCAN+rVV10": 5.0, "HSE06-D3(BJ)": 4.53, "rev-vdW-DF2": 4.18, "RPBE": 2.68, "ωB97M-V": 4.98}, "agreement": "The 4 methods with dispersion agree on the sign, and span 0.82 eV, or 16% of r²SCAN+rVV10's value. RPBE, without dispersion, has the same sign as r²SCAN+rVV10."}, {"quantity": "energy to take up the last ligand from another reagent", "definition": "[the starting surface] + Al(CH₃)₃ → [the surface with 1 CH₃ on its Hf atom and 1 F fewer] + AlF(CH₃)₂", "eV": {"r²SCAN+rVV10": 0.3, "HSE06-D3(BJ)": 0.09, "rev-vdW-DF2": 0.1, "RPBE": -0.37, "ωB97M-V": 0.29}, "agreement": "The 4 methods with dispersion agree on the sign, and span 0.21 eV, or 70% of r²SCAN+rVV10's value. RPBE, without dispersion, has the opposite sign to r²SCAN+rVV10."}, {"quantity": "energy of the whole removal from this site by that reagent", "definition": "[the starting surface] + Al(CH₃)₃ → [the surface without its Hf atom and 4 F] + HfF₃(CH₃) + AlF(CH₃)₂", "eV": {"r²SCAN+rVV10": 2.32, "HSE06-D3(BJ)": 1.72, "rev-vdW-DF2": 1.37, "RPBE": -0.64, "ωB97M-V": 2.36}, "agreement": "The 4 methods with dispersion agree on the sign, and span 0.99 eV, or 43% of r²SCAN+rVV10's value. RPBE, without dispersion, has the opposite sign to r²SCAN+rVV10."}], "notes": ["HSE06-D3(BJ), rev-vdW-DF2 and above all RPBE put the prepared surface below the rebuilt one, which shifts their values wherever only one side is rebuilt.", "In the search for the surface with 1 CH₃ on its Hf atom and 1 F fewer, the learned potential met a form 0.64 eV below its own lowest, in which a ligand broke up or bonded to another atom than a metal's, and which DFT didn't calculate. That potential is unreliable where electrons pass to such a metal: it put a hydride on ZrF₄ 2.2 eV lower with its H moved to an F, which in r²SCAN+rVV10 is 2.7 eV higher."], "states": {"about": "All of these are r²SCAN+rVV10's, unless a key names another method. An atom's number is its place in the cell, and a bonded neighbour is any atom within about 1.3 times the sum of the covalent radii. A slab's gap and edges are those of the whole thin slab at its k-points, surface states and underside included, so they aren't the material's own. Where a molecule has no bound empty level, its LUMO is a state of its box. The dipole is the whole cell's, and is positive where its positive end is on top. Numbers differ from state to state. Positions are those of the reacting atom, its ligands and their bonded neighbours, or of the atoms around a vacancy, with the vacuum along +z.", "each": [{"state": "the starting surface", "formula": "Hf₃₃F₁₃₂", "other_starts_relaxed_by_dft_lie_higher_by_eV": [0.09], "bonded_neighbours_Å": {"Hf161": "F165 1.88, F150 1.98, F163 2.03, F162 2.05, F144 2.06, F164 2.07"}, "bonds_that_tie_it_to_the_surface_Å": {"Hf161": [1.98, 2.03, 2.05, 2.06, 2.07]}, "bader_charges_e": {"Hf161": 2.91}, "gap_eV": {"r²SCAN+rVV10": 5.83, "HSE06-D3(BJ)": 7.43}, "band_edges_from_the_vacuum_eV": {"r²SCAN+rVV10": {"highest_filled": -10.15, "lowest_empty": -4.32}, "HSE06-D3(BJ)": {"highest_filled": -11.32, "lowest_empty": -3.89}}, "dipole_e_Å": 0.37, "positions_Å": "F144 2.66 -0.51 17.29; F150 2.11 -2.61 18.68; Hf161 2.89 -0.89 19.29; F162 3.44 1.08 19.09; F163 0.98 -0.21 19.30; F164 4.79 -1.47 18.71; F165 3.14 -1.11 21.14"}, {"state": "the surface with 1 CH₃ on its Hf atom and 1 F fewer", "formula": "Hf₃₃CH₃F₁₃₁", "other_starts_relaxed_by_dft_lie_higher_by_eV": [0.24, 0.24, 0.25], "bonded_neighbours_Å": {"Hf161": "F162 1.89, F150 2.05, F163 2.08, F164 2.16, F144 2.20, C165 2.16"}, "bonds_that_tie_it_to_the_surface_Å": {"Hf161": [2.05, 2.08, 2.16, 2.2]}, "ligands'_bonds_to_metal_atoms_Å": ["CH₃: C165–Hf161 2.16"], "rise_from_its_starting_place_Å": 0.39, "bader_charges_e": {"Hf161": 2.75, "C165": -0.55, "sum over the ligands": -0.49}, "gap_eV": {"r²SCAN+rVV10": 2.86, "HSE06-D3(BJ)": 3.93}, "band_edges_from_the_vacuum_eV": {"r²SCAN+rVV10": {"highest_filled": -7.51, "lowest_empty": -4.65}, "HSE06-D3(BJ)": {"highest_filled": -8.18, "lowest_empty": -4.25}}, "dipole_e_Å": 0.1, "positions_Å": "F144 3.40 0.80 18.57; F150 2.26 -2.23 18.14; Hf161 2.94 -1.05 19.68; F162 3.98 -0.20 21.00; F163 1.10 -0.15 19.27; F164 4.80 -1.67 18.78; C165 2.05 -2.39 21.13; H166 1.80 -1.91 22.08; H167 1.16 -2.92 20.76; H168 2.81 -3.15 21.35"}, {"state": "CH₄", "formula": "CH₄", "bonded_neighbours_Å": {"H1": "C2 1.09"}, "bader_charges_e": {"H1": -0.01, "C2": 0.02}}, {"state": "HF", "formula": "HF", "bonded_neighbours_Å": {"H1": "F2 0.92"}, "bader_charges_e": {"H1": 0.72, "F2": -0.72}}, {"state": "the surface without its Hf atom and 4 F", "formula": "Hf₃₂F₁₂₈", "other_starts_relaxed_by_dft_lie_higher_by_eV": [0.29], "bonded_neighbours_Å": {"F144": "Hf24 1.88", "F149": "Hf32 1.87", "F160": "Hf29 1.87", "Hf24": "F144 1.88, F145 1.91, F123 2.11, F118 2.12, F132 2.16, F117 2.19, F133 2.23", "Hf25": "F143 1.87, F133 2.01, F119 2.02, F110 2.02, F124 2.04, F116 2.11", "Hf32": "F149 1.87, F111 2.06, F138 2.06, F135 2.07, F115 2.09, F140 2.13, F137 2.18", "Hf27": "8 F at 2.06 to 2.13"}, "gap_eV": {"r²SCAN+rVV10": 6.04, "HSE06-D3(BJ)": 7.61}, "dipole_e_Å": 0.0, "positions_Å": "Hf24 2.93 2.69 17.87; Hf25 -0.49 0.46 17.83; Hf27 2.47 -0.37 15.09; Hf32 2.19 -4.04 16.97; F144 3.65 1.93 19.43; F149 2.15 -3.84 18.83; F160 5.85 -2.02 18.85"}, {"state": "HfF₃(CH₃)", "formula": "HfCH₃F₃", "bonded_neighbours_Å": {"Hf1": "F2 1.89, F3 1.89, F4 1.89, C5 2.18"}, "bader_charges_e": {"Hf1": 2.62, "F2": -0.7, "F3": -0.7, "F4": -0.7, "C5": -0.54}, "homo_lumo_gap_eV": {"r²SCAN+rVV10": 6.2, "HSE06-D3(BJ)": 7.24}, "positions_Å": "Hf1 7.92 9.07 7.58; F2 6.44 9.15 6.41; F3 8.01 10.57 8.73; F4 9.55 8.76 6.68; C5 7.58 7.34 8.86; H6 6.64 7.43 9.41; H7 7.55 6.42 8.28; H8 8.38 7.23 9.60"}, {"state": "HfF₄", "formula": "HfF₄", "bonded_neighbours_Å": {"Hf1": "F5 1.89, F2 1.89, F4 1.89, F3 1.89"}, "bader_charges_e": {"Hf1": 2.78, "F5": -0.69}}, {"state": "Al(CH₃)₃", "formula": "AlC₃H₉", "bonded_neighbours_Å": {"Al1": "C2 1.95, C10 1.95, C6 1.95"}, "bader_charges_e": {"Al1": 2.35, "C10": -0.75}}, {"state": "AlF(CH₃)₂", "formula": "AlC₂H₆F", "bonded_neighbours_Å": {"Al1": "F2 1.66, C3 1.94, C7 1.94"}, "bader_charges_e": {"Al1": 2.41, "F2": -0.89, "C7": -0.77}}]}, "run_times": ["r²SCAN+rVV10 relaxation in our DFT code, with the learned potential PET-MAD choosing the steps, 10 runs (160 to 168 atoms): 95 to 368 s each on 16 vCPUs (AMD EPYC, AMD EPYC 9755, Intel Xeon).", "r²SCAN+rVV10 single point in our DFT code, with a search for lower electronic states, 10 runs (160 to 168 atoms): 199 to 413 s each on 16 vCPUs (AMD EPYC, AMD EPYC 9755, Intel Xeon).", "search for low forms with the learned potential PET-MAD and D3(BJ), 5 runs (160 to 168 atoms): 2,297 to 6,063 s each on 16 vCPUs (AMD EPYC).", "search for low forms with the learned potential PET-MAD and D3(BJ) (165 atoms): 3,298 s on 32 vCPUs (AMD EPYC).", "rev-vdW-DF2 single point in our DFT code, with a search for lower electronic states, 4 runs (160 to 168 atoms): 113 to 202 s each on 16 vCPUs (AMD EPYC, AMD EPYC 9755, Intel Xeon).", "RPBE single point in our DFT code, with a search for lower electronic states, 4 runs (160 to 168 atoms): 76 to 244 s each on 16 vCPUs (AMD EPYC, AMD EPYC 9755).", "HSE06-D3(BJ) single point in our DFT code, with a search for lower electronic states (165 atoms): 26 s on one H100.", "ωB97M-V single point in our DFT code, with a search for lower electronic states (165 atoms): 86 s on one H100.", "HSE06-D3(BJ) single point in our DFT code, with a search for lower electronic states, 3 runs (160 to 168 atoms): 26 to 32 s each on one H200.", "ωB97M-V single point in our DFT code, with a search for lower electronic states, 3 runs (160 to 168 atoms): 71 to 78 s each on one H200.", "search for a molecule's low forms with the learned potential OrbMol-v2, 6 runs (2 to 13 atoms): 12 to 25 s each on 8 vCPUs (AMD EPYC, Intel Xeon).", "r²SCAN+rVV10 relaxation of a molecule in our DFT code, with the learned potential OrbMol-v2 choosing the steps, 6 runs (2 to 13 atoms): 12 to 35 s each on 16 vCPUs (AMD EPYC).", "r²SCAN+rVV10 single point of a molecule in our DFT code, with a search for lower electronic states, 6 runs (2 to 13 atoms): 32 to 143 s each on 8 vCPUs (AMD EPYC).", "rev-vdW-DF2 single point of a molecule in our DFT code, with a search for lower electronic states, 6 runs (2 to 13 atoms): 18 to 39 s each on 8 vCPUs (AMD EPYC).", "RPBE single point of a molecule in our DFT code, with a search for lower electronic states, 6 runs (2 to 13 atoms): 9 to 23 s each on 8 vCPUs (AMD EPYC).", "HSE06-D3(BJ) single point of a molecule in our DFT code, with a search for lower electronic states, 4 runs (2 to 13 atoms): 19 to 41 s each on 8 vCPUs (AMD EPYC).", "ωB97M-V single point of a molecule in our DFT code, with a search for lower electronic states, 2 runs (2 to 5 atoms): 66 to 72 s each on 8 vCPUs (AMD EPYC).", "HSE06-D3(BJ) single point of a molecule in our DFT code, with a search for lower electronic states, 2 runs (5 to 8 atoms): 11 to 14 s each on one H200.", "ωB97M-V single point of a molecule in our DFT code, with a search for lower electronic states, 3 runs (8 to 13 atoms): 19 to 20 s each on one H200.", "ωB97M-V single point of a molecule in our DFT code, with a search for lower electronic states (5 atoms): 17 s on one H100.", "a run of our DFT code that needed more memory, 2 runs (10 to 13 atoms): 31 to 49 s each on 8 vCPUs (AMD EPYC).", "r²SCAN+rVV10 single point of the bulk crystal in our DFT code, with a search for lower electronic states (30 atoms): 32 s on 16 vCPUs (AMD EPYC).", "rev-vdW-DF2 single point of the bulk crystal in our DFT code, with a search for lower electronic states (30 atoms): 13 s on 16 vCPUs (AMD EPYC).", "RPBE single point of the bulk crystal in our DFT code, with a search for lower electronic states (30 atoms): 12 s on 16 vCPUs (AMD EPYC).", "HSE06-D3(BJ) single point of the bulk crystal in our DFT code, with a search for lower electronic states (30 atoms): 26 s on one H200.", "ωB97M-V single point of the bulk crystal in our DFT code, with a search for lower electronic states (30 atoms): 43 s on one H200."]}